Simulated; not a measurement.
{"formula": "Nd4Ga2O9", "space_group": "P2_1/c", "property": "orbital make-up of the electronic states", "method": {"name": "r²SCAN, with Löwdin's projections of the states", "program": "our DFT code", "known_error": "In our tests on 61 crystals, our DFT code and VASP agreed within 0.05 eV on a centre and 1 point on a share nine times in ten, but another choice of orbitals often changes a share by 10 to 60% of itself, and typically moves a centre by 0.1 eV, or by 0.3 for an early metal's d and 0.7 for a metal's p."}, "notes": ["Our DFT code projects the states on free atoms' orbitals, made orthogonal by Löwdin's method, and our own script averages over energy, so counts and shares are approximate.", "A shell's centre is the mean energy of the middle 80% of its filled states, over all its element's atoms, and its marks are the means around their 10% and 90% points. Its count includes its share of the bonds, so a formally empty shell has one too.", "What a shell has below the lowest energy that is counted, as in the 2s bands of N, O and F, is left out, so its count can be short.", "Energies are from the valence-band top, and states are counted down to −12 eV, or −17 for Ga 4s. A shell may have gaps between its marks, so its centre is a mean and needn't be a level. Weight in a distant band can pull a mark far out, and the centre too.", "The shares of the highest filled and the lowest empty state are means over any states that are degenerate with them. Those within 0.3 eV can differ, since a flatter band nearby can outweigh that state.", "The d shell of Nd is wide enough to take in part of the neighbours' states, so its weight in the filled states can be too high.", "The remaining notes are on the crystal's structure and ground state.", "Nd is calculated as trivalent, with its 4f electrons held in the core, so their moment and levels are left out. Its PAW file is pslibrary's, regenerated with an added f projector that was set by agreement with VASP.", "The gap in r²SCAN is usually too narrow, but the 4f levels that are left out, above all Pr's and Tb's, can really lie inside a wide gap, and make the real one narrower still."], "caution": "Some of these results are doubtful; see the notes after them.", "structure": {"cell": {"a": 7.789, "b": 11.02, "c": 11.543, "beta": 109.09}, "sites": [["Nd", "4e", 0.0222, 0.1047, 0.2836], ["Nd", "4e", 0.1653, 0.6232, 0.5699], ["Nd", "4e", 0.3342, 0.1205, 0.9107], ["Nd", "4e", 0.4758, 0.5889, 0.1924], ["Ga", "4e", 0.1552, 0.185, 0.6151], ["Ga", "4e", 0.2833, 0.6879, 0.8728], ["O", "4e", 0.0672, 0.0097, 0.8969], ["O", "4e", 0.0677, 0.7486, 0.8865], ["O", "4e", 0.1385, 0.2294, 0.4605], ["O", "4e", 0.2036, 0.0309, 0.6773], ["O", "4e", 0.2659, 0.7261, 0.2319], ["O", "4e", 0.2812, 0.5282, 0.8333], ["O", "4e", 0.2847, 0.2241, 0.2487], ["O", "4e", 0.4227, 0.0055, 0.1053], ["O", "4e", 0.4266, 0.7346, 0.0242]], "relaxed_in": "r²SCAN", "starting_structure": "a calculated one from the Materials Project"}, "values": {"filled_shells": {"Nd 5d": {"electrons_per_atom": 1.2, "centre_eV": -1.89, "lower_mark_eV": -3.4, "upper_mark_eV": -0.7}, "Ga 4s": {"electrons_per_atom": 0.5, "centre_eV": -5.27, "lower_mark_eV": -12.4, "upper_mark_eV": -3.5}, "Ga 4p": {"electrons_per_atom": 0.8, "centre_eV": -2.72, "lower_mark_eV": -3.6, "upper_mark_eV": -1.4}, "O 2p": {"electrons_per_atom": 4.9, "centre_eV": -1.42, "lower_mark_eV": -3.4, "upper_mark_eV": -0.3}}, "shares_within_0.3_eV_of_the_valence_band_top_percent": {"O 2p": 94, "Nd 5d": 2, "the rest": 3}, "shares_within_0.3_eV_of_the_conduction_band_bottom_percent": {"O 2p": 12, "Ga 4s": 9, "Nd 5d": 7, "Ga 4p": 6, "the rest": 67}, "shares_of_the_highest_filled_state_percent": {"O 2p": 96, "the rest": 3}, "shares_of_the_lowest_empty_state_percent": {"Ga 4s": 9, "O 2p": 9, "Nd 5d": 6, "Ga 4p": 5, "the rest": 72}}, "ground_state": {"method": "r²SCAN", "program": "our DFT code", "energy_above_hull_meV_per_atom": 14, "magnetic_order_without_4f_moments": "none"}, "notes_on_the_results": {"notes": ["The rest of the states lies in shells that aren't named, such as most elements' outer s, or in no orbital, as between the atoms. At the conduction-band bottom it is so large that the named shells are a poor description. Most metals' empty p shells aren't projected on, so their neighbours' counts and shares take in part of that weight."]}, "run_times": {"this_property": ["Our DFT code, r²SCAN single point with density of states (60 atoms, 36 k-points, 200-point k-mesh for the density of states): 6.2 min on 16 vCPUs (AMD EPYC)."]}}